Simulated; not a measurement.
{"formula": "NiGe4", "space_group": "I4/mmm", "property": "electric field gradients and quadrupole couplings", "method": {"name": "r²SCAN", "program": "our DFT code", "known_error": "In our tests on 74 crystals, 83 quadrupole couplings of various elements lay typically 10% from the measured ones, and within 25% four times in five, though small ones can be far off."}, "notes": ["The gradients are for atoms at rest. Vzz is the tensor's principal value of largest size. A coupling is the size of eQVzz/h, for the isotope's tabulated quadrupole moment Q (Stone, IAEA, INDC(NDS)-0833, 2021).", "The gradient at Ni is less sure than the known error says. In our repeats of gradients over 0.3 × 10²¹ V/m² that passed our other checks, our DFT code's and VASP's sizes differed by over a quarter at 17 of 48 sites of Ni and 12 of 44 of Ir, against 4% of all others."], "caution": "Some of these results are doubtful; see the notes after them.", "structure": {"cell": {"a": 3.954, "c": 10.934}, "sites": [["Ni", "2a", 0, 0, 0], ["Ge", "8g", 0, 0.5, 0.1331]], "relaxed_in": "r²SCAN", "starting_structure": "a guess, made by putting other elements into a known structure and scaling its cell"}, "values": {"sites": {"Ni": {"Vzz_1e21_V_per_m2": -0.38, "asymmetry": 0.0, "isotope": "61Ni", "quadrupole_coupling_size_MHz": 1.49, "highest_NQR_line_MHz": 0.747}, "Ge": {"Vzz_1e21_V_per_m2": 5.49, "asymmetry": 0.24, "Vzz_axis": "at right angles to c", "isotope": "73Ge", "quadrupole_coupling_size_MHz": 26.0, "highest_NQR_line_MHz": 4.32}}}, "ground_state": {"method": "r²SCAN", "program": "our DFT code", "energy_above_hull_meV_per_atom": 194, "magnetic_order": "none"}, "notes_on_the_results": {"notes": ["By Löwdin's projections, Ge's p orbital along the axis of Vzz holds 0.83 electrons, and the two across it 0.89 each on average. These counts move charge from anions to cations, so they compare only between sites with like neighbours, and to about 0.03 electron. In our tests an imbalance of under 0.2 electron followed the gradient poorly.", "At Ni, a coarser mesh of k-points may change the gradient by up to a quarter, or by 0.04 × 10²¹ V/m² where it is small.", "The remaining notes are on the crystal's structure and ground state.", "The crystal's relaxation moved far from the starting structure.", "The crystal's relaxation began in space group Ccce with 10 atoms in the primitive cell, and ended within 0.03 Å of the higher symmetry of space group I4/mmm."]}, "run_times": {"this_property": ["Our DFT code, r²SCAN single point with electric field gradients, 2 runs (5 atoms): 14 s (2,048 k-points) and 23 s (4,608 k-points) on 4 vCPUs (AMD EPYC).", "Our DFT code, r²SCAN single point (5 atoms, 972 k-points): 10 s on 4 vCPUs (AMD EPYC).", "Together these used 3.1 vCPU-minutes."]}}